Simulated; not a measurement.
{"formula": "KAg2AlF6", "space_group": "R-3", "property": "effective masses", "method": {"name": "r²SCAN without spin–orbit coupling or phonons, as the bare bands' conductivity masses, averaged over each edge's carriers at 300 K", "program": "The DFT code and BoltzTraP2 26.3.1", "known_error": "We have no test on bands as narrow as its holes', whose masses depend strongly on the functional, and whose real carriers often hop as small polarons, while in our tests the electrons' masses of 12 semiconductors were 8% off HSE06's."}, "notes": ["A carrier's mass is the harmonic mean over directions.", "The distance to the next band is the least at one k-point, among the states within 0.1 eV of the edge.", "A density-of-states mass gives the effective density of states at 300 K, and can lie under the conductivity mass where a band isn't parabolic.", "Values are capped at 50 mₑ. A heavier mass is only rough, and the interpolation's noise can make it far too light.", "Coordinates of k are in the reciprocal axes of the conventional cell.", "The remaining notes are on the crystal's structure and ground state.", "r²SCAN puts Cu's and Ag's filled d levels too high, so such a compound's gap is typically 1 to 2 eV too narrow, and can close."], "structure": {"cell": {"a": 5.965, "c": 13.937}, "sites": [["K", "3a", 0, 0, 0], ["Ag", "6c", 0, 0, 0.2626], ["Al", "3b", 0, 0, 0.5], ["F", "18f", 0.0112, 0.2535, 0.5753]], "relaxed_in": "r²SCAN", "starting_structure": "a calculated one from the Alexandria database"}, "values": {"electron_mass_mₑ": 0.57, "electron_masses_by_direction_mₑ": {"in the ab plane": 0.56, "along c": 0.6}, "electron_density_of_states_mass_mₑ": 0.57, "effective_density_of_conduction_states_at_300_K_per_cm3": 1.1e+19, "conduction_bottom_at": "Γ", "distance_to_the_next_conduction_band_eV": 3.32, "hole_mass_mₑ": "over 50", "hole_masses_by_direction_mₑ": {"in the ab plane": "over 50", "along c": 40}, "hole_density_of_states_mass_mₑ": 45, "effective_density_of_valence_states_at_300_K_per_cm3": 7.5e+21, "valence_top_at": "near k = (0.04, 0.22, 0.02)", "distance_to_the_next_valence_band_eV": 0.0}, "ground_state": {"method": "r²SCAN", "program": "dft", "energy_above_hull_meV_per_atom": 25, "magnetic_order": "none"}, "notes_on_the_results": {"notes": ["The valence band comes within 0.02 eV of its top at Γ too.", "Holes, whose edge lies at a point near k = (0.04, 0.22, 0.02): 68 mₑ in the ab plane and 39.7 along c, with a harmonic mean of 55. Their band comes within 0.02 eV of that edge at Γ, where the gap counts as direct. Their density-of-states mass, with all bands and valleys, is 44.7 mₑ. At the edge's own wavevector, the next band lies 0.03 eV lower. Among the states within 0.1 eV of the edge, that vertical distance falls to zero."]}, "run_times": {"this_property": ["r²SCAN single point with band energies, 4 runs (10 atoms, 4×4×4 k-mesh): from 6 s (bands at 1 k-point) to 14 s (bands at 117 k-points) on 4 vCPUs (Intel Xeon), summing to 39 s.", "r²SCAN single point with band energies, 2 runs (10 atoms, 4×4×4 k-mesh, bands at 320 k-points): 5 to 17 s each on 16 vCPUs.", "BoltzTraP2, band interpolation and Boltzmann transport (10 atoms, 9 bands, 243 irreducible k-points): 8 s on 4 vCPUs (AMD EPYC).", "Together these used 9.0 vCPU-minutes."]}}